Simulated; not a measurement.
{"formula": "NaBaScBr6", "space_group": "P-31c", "property": "refractive index and optical absorption", "method": {"name": "r²SCAN+rVV10 by independent particles, moved to HSE06's gap, without excitons, local fields, phonons or spin–orbit coupling", "program": "dft", "known_error": "In our tests on 54 crystals with direct gaps over 1.2 eV, it missed the refractive index measured below the gap by 3% on average, while Abbe numbers were about a quarter too high, and absorption near the edge was often only half the measured."}, "notes": ["The onsets rest on HSE06's gap, which is too narrow in such halides, and leave out excitons, which lower a real edge and so take back part of that error. In our tests on five, that gap lay from 1.5 eV under the measured edge of absorption to 0.3 above it.", "The remaining notes are on the crystal's structure and ground state.", "The gap of a halide in r²SCAN+rVV10 is typically 25 to 35% too narrow, by our tests."], "caution": "Some of these results are doubtful; see the notes after them.", "structure": {"cell": {"a": 7.239, "c": 13.366}, "sites": [["Na", "2c", "1/3", "2/3", 0.25], ["Ba", "2b", 0, 0, 0], ["Sc", "2d", "2/3", "1/3", 0.25], ["Br", "12i", 0.0256, 0.3793, 0.6343]], "relaxed_in": "r²SCAN+rVV10", "starting_structure": "a calculated one from the Alexandria database"}, "values": {"refractive_index_at_long_wavelengths": 1.8, "electronic_permittivity": 3.23, "refractive_index_at_589_nm": 1.84, "birefringence_at_long_wavelengths": 0.0, "birefringence_at_589_nm": 0.001, "abbe_number": 25, "onset_of_direct_absorption_at_1_per_μm_eV": 4.74, "onset_above_band_gap_eV": 0.04, "onset_of_direct_absorption_at_10_per_μm_eV": 4.78, "direct_absorption_at_589_nm_per_μm": 0, "efficiency_of_an_ideal_solar_cell_0.5_μm_thick_by_direct_absorption_percent": 0.0}, "ground_state": {"method": "r²SCAN+rVV10", "program": "dft", "energy_above_hull_meV_per_atom": 55, "magnetic_order": "none"}, "notes_on_the_results": {"notes": ["Every transition is moved up by 1.01 eV, which makes the least direct gap 4.74 eV, as in HSE06. The band gap in HSE06 is 4.71 eV, and without phonons nothing is absorbed between the two.", "The transition across r²SCAN+rVV10's least direct gap, at Γ, is weak: its Kane energy 2|p|²/m is 0.25 eV, as a mean over polarisations (0.14 across c and 0.49 along c). Several states lie at each end, and the Kane energy is summed over those at one end. The first transition at that point whose mean Kane energy is 1 eV or more lies 0.15 eV higher. But absorption is strong just above that gap, so the transition across the least direct gap doesn't describe the edge.", "Up to 12 eV, the mean ε₂, smoothed by 0.1 eV, has 6 peaks, of which the lowest in energy and the most prominent are 3.6 at 5.3 eV, 2.2 at 6.4 eV, 4.4 at 7.6 eV and 3.5 at 8.7 eV.", "Spin–orbit coupling, which is left out, narrows the band gap by 0.09 eV, and may move the onsets by as much."]}, "run_times": {"this_property": ["HSE06 single point with band energies (18 atoms, 12 k-points, bands at 3 k-points): 45 s on 16 vCPUs (Intel Xeon).", "r²SCAN+rVV10 single point with independent-particle optics (18 atoms, 48 k-points, 196 bands, k·p interpolation between the k-points): 5.1 min on 4 vCPUs (Intel Xeon).", "r²SCAN+rVV10 single point with independent-particle optics (18 atoms, 48 k-points, 1 k-point for the optics, 69 empty bands): 45 s on 4 vCPUs (Intel Xeon).", "Together these used 36 vCPU-minutes."]}}